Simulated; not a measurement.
{"formula": "Ba3WO6", "space_group": "Fm-3m", "property": "electric field gradients and quadrupole couplings", "method": {"name": "r²SCAN", "program": "dft", "known_error": "In our tests on 74 crystals, 83 quadrupole couplings of various elements lay typically 10% from the measured ones, and within 25% four times in five, though small ones can be far off."}, "notes": ["The gradients are for atoms at rest. Vzz is the tensor's principal value of largest size. A coupling is the size of eQVzz/h, for the isotope's tabulated quadrupole moment Q (Stone, IAEA, INDC(NDS)-0833, 2021). A site's number counts its element's sites in the structure's order.", "Spin–orbit coupling is left out, which can move the gradients at and beside W. In our tests it moved some heavy elements' by next to nothing, and Bi's in Bi₂Se₃ by over half.", "The remaining notes are on the crystal's structure and ground state.", "A real form can lie above another if it is made at high pressure or temperature. DFT can also misrank two forms, as r²SCAN puts rutile above anatase, and hcp Co above bcc.", "In a wide-gap oxide of Ti, V, Nb, Ta, Mo or W, the gap in r²SCAN is typically 0 to 15% below the measured edge of absorption, by our tests."], "values": {"sites": {"Ba1": {"Vzz_1e21_V_per_m2": 0.0}, "Ba2": {"Vzz_1e21_V_per_m2": 0.0}, "W": {"Vzz_1e21_V_per_m2": 0.0}, "O": {"Vzz_1e21_V_per_m2": -1.83, "asymmetry": 0.0, "Vzz_axis": "along ⟨100⟩ (towards a neighbouring W)", "isotope": "17O", "quadrupole_coupling_size_MHz": 1.13, "highest_NQR_line_MHz": 0.339}}}, "structure": {"cell": {"a": 8.853}, "sites": [["Ba", "4a", 0, 0, 0], ["Ba", "8c", 0.25, 0.25, 0.25], ["W", "4b", 0.5, 0.5, 0.5], ["O", "24e", 0.2831, 0, 0]], "relaxed_in": "r²SCAN", "starting_structure": "a calculated one from the Materials Project"}, "ground_state": {"method": "r²SCAN", "program": "dft", "energy_above_hull_meV_per_atom": 106, "magnetic_order": "none"}, "notes_on_the_results": {"notes": ["By Löwdin's projections, O's p orbital along the axis of Vzz holds 1.65 electrons, and the two across it 1.65 each on average. These counts move charge from anions to cations, so they compare only between sites with like neighbours, and to about 0.03 electron. So small an imbalance says little about the gradient.", "The remaining notes are on the crystal's structure and ground state.", "The crystal lies 106 meV per atom above another structure of this formula, one built by analogy with a form of Sr₃WO₆, in space group P1."]}, "run_times": {"this_property": ["r²SCAN single point with electric field gradients (10 atoms, 6×6×6 k-mesh): 5 s on 4 vCPUs (AMD EPYC).", "r²SCAN single point (10 atoms, 6×6×6 k-mesh): 7 s on 4 vCPUs (Intel Xeon).", "Together these used 48 vCPU-seconds."]}}